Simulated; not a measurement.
{"formula": "Sr2CuAu3Ge4", "space_group": "P-4m2", "property": "Mössbauer parameters", "of": {"nucleus": "197Au"}, "method": {"name": "r²SCAN", "program": "dft", "known_error": "Those of linear gold(I) were 11 to 38% too small, and those of square-planar gold(III) up to 1.9 mm/s off, most of all where the measured one is near zero."}, "notes": ["Spin–orbit coupling is left out, which can move the gradients at and beside Au. In our tests it moved some heavy elements' by next to nothing, and Bi's in Bi₂Se₃ by over half.", "The line was fitted to shifts from −1.47 to +2.45 mm/s, so one outside that range may be further off."], "caution": "Some of these results are doubtful; see the notes after them.", "values": {"sites": {"Au1": {"isomer_shift_mm_per_s": null, "quadrupole_splitting_mm_per_s": -0.15, "Vzz_1e21_V_per_m2": -1.45, "asymmetry": 0, "Vzz_axis": "along c"}, "Au2": {"isomer_shift_mm_per_s": null, "quadrupole_splitting_mm_per_s": -0.75, "Vzz_1e21_V_per_m2": -7.02, "asymmetry": 0.11, "Vzz_axis": "along c (towards a neighbouring Ge)"}}}, "structure": {"cell": {"a": 4.408, "c": 10.718}, "sites": [["Sr", "2g", 0, 0.5, 0.2425], ["Cu", "1a", 0, 0, 0], ["Au", "1b", 0.5, 0.5, 0], ["Au", "2g", 0, 0.5, 0.6364], ["Ge", "1c", 0.5, 0.5, 0.5], ["Ge", "1d", 0, 0, 0.5], ["Ge", "2g", 0, 0.5, 0.8754]], "relaxed_in": "r²SCAN", "starting_structure": "a calculated one from the Alexandria database"}, "ground_state": {"method": "r²SCAN", "program": "dft", "energy_above_hull_meV_per_atom": 22, "magnetic_order": "none"}, "notes_on_the_results": {"notes": ["The parameters are for atoms at rest. Velocities are for the γ ray of 77.3 keV. The splitting has the sign of eQVzz, for the ground level's tabulated quadrupole moment Q of +547 mb (Stone, IAEA, INDC(NDS)-0833, 2021). A site's number counts its element's sites in the structure's order.", "At Au1 the isomer shift comes out as +2.86 mm/s.", "At Au1, a coarser mesh of k-points changes the quadrupole splitting by 0.02 mm/s.", "At Au2 the isomer shift comes out as +3.80 mm/s.", "At Au2, a coarser mesh of k-points changes the quadrupole splitting by 0.06 mm/s.", "By Löwdin's projections in the DFT code, Au1's d orbitals hold 9.57 electrons, and dxy + dx²−y² − (dxz + dyz)/2 − dz² is +0.01, with z along the axis of Vzz; Au2's d orbitals hold 9.54 electrons, and dxy + dx²−y² − (dxz + dyz)/2 − dz² is 0.00, with z along the axis of Vzz. These counts move charge from anions to cations, so they compare only between sites with like neighbours, and to about 0.03 electron. A positive imbalance makes Vzz more positive, but uneven p orbitals, which aren't counted, often outweigh it.", "The isomer shift is against a source in Pt, from the density at the nucleus by a straight line that is fitted to the measured shifts of 12 sites. It misses those by nearly a fifth of their range, so the shift isn't given as a value."]}, "run_times": {"this_property": ["r²SCAN single point with electric field gradients (10 atoms, 1,960 k-points): 2.5 min on 4 vCPUs (Intel Xeon).", "r²SCAN single point with electric field gradients on a coarser k-mesh as a check (10 atoms, 968 k-points): 58 s on 4 vCPUs (Intel Xeon).", "r²SCAN single point (10 atoms, 432 k-points): 59 s on 4 vCPUs (AMD EPYC).", "Together these used 18 vCPU-minutes."]}}